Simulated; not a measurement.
{"formula": "Ag5(AsO4)F2", "space_group": "Amm2", "property": "relaxed structure and formation energy", "method": {"name": "r²SCAN", "program": "dft", "known_error": "On oxides and halides in our tests, it missed measured formation enthalpies by 0.07 eV per atom and volumes by 1% on average. Its competing phases and elements may have used any of our builds. Put on one zero, their energies agreed within 0.13 meV per atom in nine of ten, but about one magnetic run in fifty ended in another state."}, "notes": ["A learned potential took the relaxation's first steps, and DFT finished it. No distortion of lower symmetry was looked for, except any that an order of spins or orbitals brings, so the crystal may be unstable against one.", "The hull is built from a list of measured and predicted phases of these elements, in the same method. Most of those were relaxed by a learned potential and then loosely by DFT, which in a few left the potential's cell as it was.", "In our tests the cohesive energies of 22 transition metals missed by 0.4 eV per atom on average, and a compound carries its elements' errors in proportion.", "A label such as Ag1 counts that element's sites, in the structure's order.", "The formation energy is relative to fcc Ag, black As (not its usual form), O₂ molecules and F₂ molecules.", "Our list of phases has no other structure of this formula, so none was compared.", "r²SCAN puts Cu's and Ag's filled d levels too high, so such a compound's gap is typically 0.8 to 1.5 eV too narrow, and can close."], "caution": "Some of these results are doubtful; see the notes after them.", "structure": {"cell": {"a": 6.999, "b": 8.876, "c": 5.589}, "sites": [["Ag", "2a", 0, 0, 0], ["Ag", "8f", 0.2524, 0.1676, 0.3994], ["As", "2b", 0.5, 0, 0.8868], ["O", "4c", 0.3073, 0, 0.0715], ["O", "4e", 0.5, 0.1576, 0.7152], ["F", "4d", 0, 0.1876, 0.6691]], "relaxed_in": "r²SCAN", "before_relaxation": {"source": "a calculated one from the Alexandria database", "space_group": "Amm2", "cell": {"a": 7.057, "b": 9.362, "c": 5.659}, "sites": [["Ag", "2a", 0, 0, 0], ["Ag", "8f", 0.2581, 0.1728, 0.4168], ["As", "2b", 0.5, 0, 0.9198], ["O", "4c", 0.3044, 0, 0.1073], ["O", "4e", 0.5, 0.1531, 0.7479], ["F", "4d", 0, 0.1833, 0.6799]]}}, "values": {"formation_energy_eV_per_atom": -0.867, "energy_above_hull_meV_per_atom": 24, "cohesive_energy_eV_per_atom": 3.4, "band_gap_eV": 0.09, "gap_is_direct": false, "least_direct_gap_eV": 0.33, "density_g_per_cm3": 6.85, "volume_Å3_per_atom": 14.47, "magnetic_order": "none", "dimensions_of_bonding": 3, "is_polar": true, "nearest_neighbours_Å": {"As–O": 1.7, "Ag–O": 2.19, "Ag–F": 2.33}, "neighbours": {"Ag1": "2 O at 2.19 Å (159° apart) and 2 F at 2.49 Å [AgO₂F₂, with angles of 84, 98 and 159°; 2 more F at 2.93 Å]", "Ag2": "2 F at 2.33 and 2.54 Å, 3 O (1 at 2.39, 1 at 2.48 and 1 at 2.54 Å) and 4 Ag (1 at 2.97, 2 at 3.15 and 1 at 3.21 Å) [distorted AgF₂O₃ square pyramid]", "As": "4 O at 1.70 Å [AsO₄ tetrahedron, angles 105 to 111°]", "O1": "1 As at 1.70 Å and 3 Ag (1 at 2.19 and 2 at 2.39 Å)", "O2": "1 As at 1.70 Å and 4 Ag (2 at 2.48 and 2 at 2.54 Å)", "F": "5 Ag (2 at 2.33, 1 at 2.49 and 2 at 2.54 Å)"}, "lowest_mixture_of_other_formulas": [{"formula": "Ag3AsO4", "space_group": "C2/c", "share_of_atoms": 0.667, "formation_energy_eV_per_atom": -0.757, "structure_is_by_analogy": true}, {"formula": "AgF", "space_group": "P6_3/mmc", "share_of_atoms": 0.333, "formation_energy_eV_per_atom": -1.159, "structure_is_from": "our own calculations"}], "energy_above_that_mixture_meV_per_atom": 24}, "notes_on_the_results": {"notes": ["With a gap as narrow as this crystal's, r²SCAN can put the wrong valley lowest, as it does in Ge.", "Through its 2 O and 2 F, Ag1 shares corners with 12 Ag (Ag–O/F–Ag 88 to 115°) and 2 As. Through its 3 O and 2 F, Ag2 shares edges with 4 Ag, and corners with 8 Ag (Ag–O/F–Ag 77 to 154°) and 3 As. Through its 4 O, As shares corners with 14 Ag.", "The AgF in the mixture lies 20 meV per atom below a measured form, which is in space group Fm-3m (COD 9008598).", "No lower state came from starting with parallel or opposed spins.", "The band gap is indirect, from a point near k = (0.5, 0.01, 0.6) to Γ. The least direct gap lies at Γ. Here k is in the reciprocal axes of the conventional cell."]}, "run_times": {"relaxation_and_ground_state": ["The learned potential PET-MAD, first guess at the structure, which DFT may not use (12 atoms): 11 s on 4 vCPUs (AMD EPYC).", "r²SCAN single point, 9 runs (12 atoms): from 13 s (128 k-points, light settings) to 56 s (480 k-points) on 4 vCPUs (AMD EPYC), summing to 4.4 min.", "r²SCAN single point, 2 runs (24 atoms, spin-polarised, light settings): 15 s (72 k-points) and 16 s (64 k-points) on 16 vCPUs (AMD EPYC).", "r²SCAN relaxation (12 atoms, 240 k-points, 6 steps): 20 s on 16 vCPUs (AMD EPYC).", "r²SCAN single point with band energies (12 atoms, 240 k-points, bands at 208 k-points): 19 s on 16 vCPUs (AMD EPYC).", "r²SCAN single point with band energies (12 atoms, 240 k-points, bands at 20 k-points): 30 s on 4 vCPUs (AMD EPYC).", "Together these used 39 vCPU-minutes."]}}